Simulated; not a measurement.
{"formula": "Ba3Nb2S9", "space_group": "P2_1/c", "property": "electric field gradients and quadrupole couplings", "method": {"name": "r²SCAN+rVV10", "program": "dft", "known_error": "In our tests on 74 crystals, 83 quadrupole couplings of various elements lay typically 10% from the measured ones, and within 25% four times in five, though small ones can be far off."}, "notes": ["The gradients are for atoms at rest. Vzz is the tensor's principal value of largest size. A coupling is the size of eQVzz/h, for the isotope's tabulated quadrupole moment Q (Stone, IAEA, INDC(NDS)-0833, 2021). A site's number counts its element's sites in the structure's order.", "The remaining notes are on the crystal's structure and ground state.", "The gap in r²SCAN+rVV10 is typically 20 to 30% too narrow, by our tests."], "caution": "Some of these results are doubtful; see the notes after them.", "structure": {"cell": {"a": 7.088, "b": 11.865, "c": 16.986, "beta": 97.5}, "sites": [["Ba", "4e", 0.2399, 0.0638, 0.4186], ["Ba", "4e", 0.2371, 0.7466, 0.7454], ["Ba", "4e", 0.2391, 0.0903, 0.0878], ["Nb", "4e", 0.2159, 0.0575, 0.8537], ["Nb", "4e", 0.2734, 0.0744, 0.654], ["S", "4e", 0.0073, 0.021, 0.2447], ["S", "4e", -0.0064, 0.6569, 0.5795], ["S", "4e", 0.0079, 0.1886, 0.6172], ["S", "4e", 0.204, 0.5807, 0.0761], ["S", "4e", 0.2744, 0.2347, 0.7695], ["S", "4e", 0.3152, 0.5788, 0.4419], ["S", "4e", 0.461, 0.2105, 0.8761], ["S", "4e", 0.4791, 0.5126, 0.2608], ["S", "4e", 0.4902, 0.1625, 0.586]], "relaxed_in": "r²SCAN+rVV10", "starting_structure": "a guess, made by putting other elements into another crystal's structure, and relaxing or resizing it with learned potentials"}, "values": {"sites": {"Ba1": {"Vzz_1e21_V_per_m2": 4.1, "asymmetry": 0.99, "isotope": "137Ba", "quadrupole_coupling_size_MHz": 23.4, "highest_NQR_line_MHz": 13.5}, "Ba2": {"Vzz_1e21_V_per_m2": -6.03, "asymmetry": 0.13, "isotope": "137Ba", "quadrupole_coupling_size_MHz": 34.4, "highest_NQR_line_MHz": 17.2}, "Ba3": {"Vzz_1e21_V_per_m2": 4.1, "asymmetry": 0.78, "isotope": "137Ba", "quadrupole_coupling_size_MHz": 23.4, "highest_NQR_line_MHz": 12.8}, "Nb1": {"Vzz_1e21_V_per_m2": -6.25, "asymmetry": 0.59, "Vzz_axis": "at 27° to its shortest bond (to S)", "isotope": "93Nb", "quadrupole_coupling_size_MHz": 48.3, "highest_NQR_line_MHz": 7.82}, "Nb2": {"Vzz_1e21_V_per_m2": -8.85, "asymmetry": 0.86, "Vzz_axis": "towards a neighbouring S", "isotope": "93Nb", "quadrupole_coupling_size_MHz": 68.5, "highest_NQR_line_MHz": 10.7}, "S1": {"Vzz_1e21_V_per_m2": 3.2, "asymmetry": 0.59, "isotope": "33S", "quadrupole_coupling_size_MHz": 5.37, "highest_NQR_line_MHz": 2.84}, "S2": {"Vzz_1e21_V_per_m2": 2.9, "asymmetry": 0.49, "isotope": "33S", "quadrupole_coupling_size_MHz": 4.86, "highest_NQR_line_MHz": 2.53}, "S3": {"Vzz_1e21_V_per_m2": -3.7, "asymmetry": 0.99, "isotope": "33S", "quadrupole_coupling_size_MHz": 6.21, "highest_NQR_line_MHz": 3.58}, "S4": {"Vzz_1e21_V_per_m2": -1.94, "asymmetry": 0.43, "isotope": "33S", "quadrupole_coupling_size_MHz": 3.26, "highest_NQR_line_MHz": 1.68}, "S5": {"Vzz_1e21_V_per_m2": 23.3, "asymmetry": 0.3, "isotope": "33S", "quadrupole_coupling_size_MHz": 39.1, "highest_NQR_line_MHz": 19.8}, "S6": {"Vzz_1e21_V_per_m2": -3.82, "asymmetry": 0.5, "isotope": "33S", "quadrupole_coupling_size_MHz": 6.41, "highest_NQR_line_MHz": 3.34}, "S7": {"Vzz_1e21_V_per_m2": 23.0, "asymmetry": 0.47, "isotope": "33S", "quadrupole_coupling_size_MHz": 38.7, "highest_NQR_line_MHz": 20.0}, "S8": {"Vzz_1e21_V_per_m2": -2.99, "asymmetry": 0.87, "isotope": "33S", "quadrupole_coupling_size_MHz": 5.02, "highest_NQR_line_MHz": 2.81}, "S9": {"Vzz_1e21_V_per_m2": -1.26, "asymmetry": 0.32, "isotope": "33S", "quadrupole_coupling_size_MHz": 2.12, "highest_NQR_line_MHz": 1.08}}}, "ground_state": {"method": "r²SCAN+rVV10", "program": "dft", "energy_above_hull_meV_per_atom": 0, "magnetic_order": "none"}, "notes_on_the_results": {"notes": ["By Löwdin's projections, Nb1's d orbitals hold 3.84 electrons, and dxy + dx²−y² − (dxz + dyz)/2 − dz² is −0.15, with z along the axis of Vzz; Nb2's d orbitals hold 3.83 electrons, and dxy + dx²−y² − (dxz + dyz)/2 − dz² is −0.08, with z along the axis of Vzz. These counts move charge from anions to cations, so they compare only between sites with like neighbours, and to about 0.03 electron. A positive imbalance makes Vzz more positive, but uneven p orbitals, which aren't counted, often outweigh it.", "Where the asymmetry is near 1, Vzz's sign and axis say little."]}, "run_times": {"this_property": ["r²SCAN+rVV10 single point with electric field gradients (56 atoms, 36 k-points): 46 s on 16 vCPUs (AMD EPYC).", "r²SCAN+rVV10 single point (56 atoms, 36 k-points): 97 s on 16 vCPUs (AMD EPYC).", "Together these used 38 vCPU-minutes."]}}